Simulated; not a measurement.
{"formula": "LuVO4", "space_group": "I4_1/amd", "property": "relaxed structure and formation energy", "method": {"name": "r²SCAN", "program": "dft", "known_error": "On oxides and halides in our tests, it missed measured formation enthalpies by 0.07 eV per atom and volumes by 1% on average. Its competing phases and elements may have used one too. Put on one zero, their energies agreed within 0.13 meV per atom in nine of ten, but about one magnetic run in fifty ended in another state."}, "notes": ["A learned potential took the relaxation's first steps, and DFT finished it. No distortion of lower symmetry was looked for, except any that an order of spins or orbitals brings, so the crystal may be unstable against one.", "The hull is built from a list of measured and predicted phases of these elements, in the same method. Most of those were relaxed by a learned potential and then loosely by DFT, which in a few left the potential's cell as it was.", "In our tests the cohesive energies of 22 transition metals missed by 0.4 eV per atom on average, and a compound carries its elements' errors in proportion.", "The formation energy is relative to hcp Lu (ferromagnetic in r²SCAN, unlike the real metal; the moments lower that metal by about 25 meV per Lu atom), bcc V and O₂ molecules.", "In our tests on thirteen oxides of pentavalent V, the gap in r²SCAN was from 13% narrower than the measured one to 30% wider, and more often wider."], "values": {"formation_energy_eV_per_atom": -3.248, "energy_above_hull_meV_per_atom": 0, "cohesive_energy_eV_per_atom": 6.64, "band_gap_eV": 3.32, "gap_is_direct": true, "least_direct_gap_eV": 3.32, "density_g_per_cm3": 6.3, "volume_Å3_per_atom": 12.75, "magnetic_order": "none", "dimensions_of_bonding": 3, "is_polar": false, "nearest_neighbours_Å": {"V–O": 1.71, "Lu–O": 2.24}, "neighbours": {"Lu": "8 O (4 at 2.24 and 4 at 2.41 Å) [distorted LuO₈ triangular dodecahedron]", "V": "4 O at 1.71 Å [VO₄ tetrahedron, angles 101 to 114°]", "O": "1 V at 1.71 Å and 2 Lu at 2.24 and 2.41 Å"}, "shortest_distances_of_other_pairs_Å": {"Lu–V": 3.11, "Lu–Lu": 3.84, "V–V": 3.84}, "lowest_mixture_of_other_formulas": [{"formula": "V2O5", "space_group": "P4/n", "share_of_atoms": 0.583, "formation_energy_eV_per_atom": -2.478, "structure_is_from": "our own calculations"}, {"formula": "Lu2O3", "space_group": "Ia-3", "share_of_atoms": 0.417, "formation_energy_eV_per_atom": -3.86, "structure_is_from": "the Materials Project"}], "energy_above_that_mixture_meV_per_atom": -195}, "measured": ["Measured at 298 K: a = 7.023 Å and c = 6.230 Å (Patwe et al., American Mineralogist, 2009; COD 9013518). The relaxed volume is 0.4% smaller. In the measured cell, the relaxed fractional coordinates put every atom within 0.03 Å of its measured place.", "The measured optical gap is 3.76 eV, at an unstated temperature, by optical absorption, on a single crystal, taken here to be of the form with space group I4_1/amd (Panchal et al., arXiv:1201.5248, 2012).", "The measured slope of the gap with pressure is 18.9 meV/GPa, by optical absorption, on a single crystal (Panchal et al., arXiv:1201.5248, 2012).", "The measured bulk modulus is 147 GPa, at room temperature, by x-ray diffraction under pressure (quoted by Errandonea and Garg, arXiv:1805.12418, 2018).", "The measured pressure of the first change of structure is 8.9 GPa, to the scheelite type, at room temperature, by x-ray diffraction, on a powder (Errandonea et al., arXiv:0905.1206, 2009).", "The measured linear thermal expansion is 11.8 × 10⁻⁶/K, along c, from 298 to 1,273 K, by x-ray diffraction, on a powder (Patwe et al., American Mineralogist, 2009). Expansion usually quickens as a crystal warms, so a value that takes in higher temperatures tends to lie above the one at 300 K.", "The measured linear thermal expansion is 3.6 × 10⁻⁶/K, in the basal plane, from 298 to 1,273 K, by x-ray diffraction, on a powder (Patwe et al., American Mineralogist, 2009). Expansion usually quickens as a crystal warms, so a value that takes in higher temperatures tends to lie above the one at 300 K.", "The measured highest Raman-active phonon that isn't an LO mode is 900 cm⁻¹, by Raman spectroscopy, on a single crystal (Rafailov et al., Crystals, 2020).", "Measured: band gap 3.76 eV (optical absorption).", "Measured: band gap 3.8 eV (single crystal).", "Measured: band gap 3.79 eV (normal-incidence reflectance maximum).", "Measured: density 6.266 g/cm³ (zircon-type, single crystal, 296 K, X-ray density, single-crystal X-ray diffraction).", "Measured: density 6.23 g/cm³ (zircon type).", "Measured: volume 12.80 Å³/atom (298 K, diffraction)."], "structure": {"origin_choice": 2, "cell": {"a": 7.016, "c": 6.215}, "sites": [["Lu", "4a", 0, 0.75, 0.125], ["V", "4b", 0, 0.25, 0.375], ["O", "16h", 0, 0.0631, 0.1996]], "relaxed_in": "r²SCAN", "before_relaxation": {"source": "a measured one from the Crystallography Open Database", "space_group": "I4_1/amd", "origin_choice": 2, "cell": {"a": 7.023, "c": 6.23}, "sites": [["Lu", "4a", 0, 0.75, 0.125], ["V", "4b", 0, 0.25, 0.375], ["O", "16h", 0, 0.0638, 0.2039]]}}, "notes_on_the_results": {"notes": ["Through its 8 O, Lu shares edges with 4 Lu and 2 V, and corners with 4 V. Through its 4 O, V shares edges with 2 Lu, and corners with 4 Lu.", "The V₂O₅ in the mixture lies 12 meV per atom below a measured form, which is in space group Pmmn (COD 2020756).", "Another structure of this formula, one from the Materials Project in space group I4_1/a, lies 21 meV per atom above the crystal.", "The relaxed crystal is itself among the listed phases, one from the Materials Project, and the Materials Project or the COD lists a sample in its space group.", "No moments survive from a start with parallel spins.", "The band gap is direct, at Γ."]}, "run_times": {"relaxation_and_ground_state": ["r²SCAN single point, 2 runs (12 atoms): 7 s (4×4×4 k-mesh, spin-polarised) and 7 s (256 k-points) on 4 vCPUs.", "r²SCAN relaxation (12 atoms, 4×4×4 k-mesh, 5 steps): 8 s on 4 vCPUs (AMD EPYC 9R45).", "r²SCAN single point with band energies, 2 runs (12 atoms, 4×4×4 k-mesh): 4 s (bands at 4 k-points) and 6 s (bands at 60 k-points) on 4 vCPUs (AMD EPYC).", "Together these used 2.1 vCPU-minutes."]}}